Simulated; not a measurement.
{"formula": "YScMn2Si2", "space_group": "P4mm", "property": "electric field gradients and quadrupole couplings", "method": {"name": "r²SCAN", "program": "dft", "known_error": "In our tests on 74 crystals, none a known magnet or with a U, 83 quadrupole couplings lay typically 10% from the measured ones, but small ones can be far off, and in four salts with nearly degenerate d orbitals Fe's Mössbauer splittings were mostly 1.6 to 3 times too large."}, "notes": ["The gradients are for atoms at rest. Vzz is the tensor's principal value of largest size. A coupling is the size of eQVzz/h, for the isotope's tabulated quadrupole moment Q (Stone, IAEA, INDC(NDS)-0833, 2021). A site's number counts its element's sites in the structure's order.", "The gradients are those of the magnetic state, whose order, uneven filling of the orbitals or slight distortion can give a site a gradient or an asymmetry that the structure's symmetry forbids. Where it makes a site's atoms differ, the largest is given. An NQR line leaves out the hyperfine field of that order, which would split it.", "The remaining notes are on the crystal's structure and ground state.", "r²SCAN can give a metal moments that are too large, or that the real one lacks, and can choose the wrong order.", "r²SCAN's large moments on Mn made several metals' volumes over 5% too large in our tests."], "caution": "Some of these results are doubtful; see the notes after them.", "values": {"sites": {"Y": {"Vzz_1e21_V_per_m2": -0.7, "asymmetry": 0.0}, "Sc": {"Vzz_1e21_V_per_m2": 0.08, "asymmetry": 0.0, "Vzz_axis": "along c (towards a neighbouring Si)", "isotope": "45Sc", "quadrupole_coupling_size_MHz": 0.409, "highest_NQR_line_MHz": 0.088}, "Mn": {"Vzz_1e21_V_per_m2": 0.58, "asymmetry": 0.8, "isotope": "55Mn", "quadrupole_coupling_size_MHz": 4.67, "highest_NQR_line_MHz": 1.28}, "Si1": {"Vzz_1e21_V_per_m2": -0.29, "asymmetry": 0.0}, "Si2": {"Vzz_1e21_V_per_m2": 1.15, "asymmetry": 0.0}}}, "structure": {"cell": {"a": 3.932, "c": 7.008}, "sites": [["Y", "1a", 0, 0, 0], ["Sc", "1b", 0.5, 0.5, 0.3105], ["Mn", "2c", 0.5, 0, 0.6439], ["Si", "1a", 0, 0, 0.4182], ["Si", "1b", 0.5, 0.5, 0.8716]], "relaxed_in": "r²SCAN", "starting_structure": "a calculated one from the Open Quantum Materials Database"}, "ground_state": {"method": "r²SCAN", "program": "dft", "energy_above_hull_meV_per_atom": 33, "magnetic_order": "antiferromagnetic"}, "notes_on_the_results": {"notes": ["At Y, Mn, Si1 and Si2, a coarser mesh of k-points may change the gradient by up to a quarter, or by 0.04 × 10²¹ V/m² where it is small."]}, "run_times": {"this_property": ["r²SCAN single point with electric field gradients, 2 runs (6 atoms, spin-polarised): 41 s (1,728 k-points) and 73 s (3,600 k-points) on 16 vCPUs (AMD EPYC)."]}}